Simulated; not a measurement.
{"material": "amorphous Si₀.₆Hf₀.₄O₂ on InGaAs₂", "family": "amorphous insulators on silicon, germanium and other cubic channels", "design": {"channel": "InGaAs2", "host": "Si", "guest": "Hf", "share": 0.4, "nitrogen": 0}, "what": "one periodic stack of amorphous Si₀.₆Hf₀.₄O₂ and InGaAs₂(001), with two interfaces", "formula": "Ga24Hf20In24As40O112Si30", "method": "A stack is periodic, with two abrupt interfaces on InGaAs₂(001), and has no native oxide, interlayer, hydrogen or fixed charge. Both of the channel's faces end in Ga and In. The insulator has just enough extra anions to take the electrons of the faces' cut bonds. The channel is an unstrained, ordered cell of eight atoms, and not a random alloy. The insulator was melted and quenched between the faces by the learned potential PET-MAD, with every mass set to 25 u, under restraints that keep the channel whole, its back bonds free of anions, the anions apart and the film unpolarised. Then r²SCAN relaxed it for up to about eight steps at one k-point, with the channel's inner planes held, and lined up the two sides by the potentials at their atoms. The insulator's edges are medians over 6 cells of the glass alone, which PET-MAD quenched and r²SCAN relaxed. They are from PBE0 with 1/ε∞ of exact exchange, in one snapshot of PET-MAD's zero-point and 300 K vibrations. The channel's edges are HSE06's at r²SCAN's lattice, with the valence edge raised as spin–orbit coupling raises r²SCAN's. The code is our DFT code, but for the channel's lattice and spin–orbit shift and the glass's ε∞, which are VASP's.", "check_against_measurements": {"summary": "This method failed its check, against internal photoemission from one group on 12 channels and photoemission from seven groups on silicon. Between channels, a change in the insulator's conduction edge over the channel's valence edge was 0.68 eV off (root mean square), where 0.5 was allowed and predicting no change gives 0.70. A change of insulator was 0.69 eV off for electrons, against 0.64, and 0.87 for holes, against 0.92. Without silica, both were about twice as far off as predicting no change. Against internal photoemission, the conduction edges of insulators other than silica lay 0.5 eV too low on silicon, on average, and 0.5 eV too high on germanium. Barriers for holes were 0.7 eV too high on average, and Al₂O₃'s and HfO₂'s on silicon 0.9 to 2.3 eV too high. Nine of the alloy channels weren't compared, SiGe among them. The channel's gap, which the barrier for electrons subtracts, is unchecked, as are the density, the permittivity and the bonds.", "properties": {}}, "caveats": ["The potential feels no long-range field, and it sets where the ions near the interface end up, and so the interface's dipole. Melting eight pairs again in r²SCAN moved their mean barriers by up to 0.7 eV, and the standard errors leave that out.", "A stack has a gap if r²SCAN gives it over 0.3 eV at its one k-point. The others are averaged in, and the mean is unsound if they are the majority.", "By our own rule, a cell is partly crystallised if its cations' strongest Bragg peak is over half a perfect crystal's. Glassy ones have 0.15 to 0.4 of it, and some lie between.", "The hybrid's gaps of these glasses can miss those of real films by about 2 eV either way. Silica's is 9.9 eV against a measured 8.9 (Afanas'ev and Stesmans, 2000)."], "this_stack": {"electron_barrier_ev": 3.706, "hole_barrier_ev": 3.754, "r2scan_gap_at_one_k_point_ev": 1.272}, "mean_of_all_stacks": {"electron_barrier_ev": 3.613, "hole_barrier_ev": 3.847, "percent_with_a_gap": 100.0}, "partly_crystallised": false, "strongest_bragg_peak_of_the_cations": 0.196, "mean_atom_of_the_channel_faces": {"bonds_to_insulator_anions": 2.188, "bonds_to_insulator_cations": 0.062, "bonds_along_the_face": 0.0, "share_with_under_four_bonds": 0.062}, "largest_force_left_ev_angstrom": 0.084, "quench_ps": 13.8, "structure_from_learned_potential": {"lattice_angstrom": [[11.782, 0.0, 0.0], [0.0, 11.782, 0.0], [0.0, 0.0, 33.826]], "sites_fractional": [["Ga", 0.0268, 0.076, 0.4468], ["In", 0.2219, 0.2605, 0.4416], ["Ga", 0.0095, 0.5071, 0.4247], ["In", 0.2206, 0.7379, 0.4296], ["Ga", 0.4976, 0.0416, 0.429], ["In", 0.8017, 0.2928, 0.4345], ["Ga", 0.4945, 0.4798, 0.4386], ["In", 0.7414, 0.7495, 0.449], ["As", 0.1223, 0.3794, 0.385], ["As", 0.3713, 0.1522, 0.3883], ["As", 0.0976, 0.8811, 0.3921], ["As", 0.3893, 0.6247, 0.3959], ["As", 0.6317, 0.3845, 0.3931], ["As", 0.8984, 0.134, 0.3924], ["As", 0.6175, 0.8829, 0.3991], ["As", 0.8805, 0.6448, 0.3952], ["Ga", 0.0045, 0.2518, 0.3459], ["In", 0.2475, 0.9985, 0.3504], ["Ga", 0.0036, 0.7554, 0.3472], ["In", 0.2605, 0.509, 0.3468], ["Ga", 0.5065, 0.2587, 0.3487], ["In", 0.7561, 0.0018, 0.3511], ["Ga", 0.5036, 0.7526, 0.3508], ["In", 0.7567, 0.5107, 0.3484], ["As", 0.1151, 0.125, 0.3048], ["As", 0.385, 0.375, 0.3048], ["As", 0.1151, 0.625, 0.3048], ["As", 0.385, 0.875, 0.3048], ["As", 0.6151, 0.125, 0.3048], ["As", 0.885, 0.375, 0.3048], ["As", 0.6151, 0.625, 0.3048], ["As", 0.885, 0.875, 0.3048], ["Ga", 0.0, 0.0, 0.2612], ["In", 0.25, 0.25, 0.2612], ["Ga", 0.0, 0.5, 0.2612], ["In", 0.25, 0.75, 0.2612], ["Ga", 0.5, 0.0, 0.2612], ["In", 0.75, 0.25, 0.2612], ["Ga", 0.5, 0.5, 0.2612], ["In", 0.75, 0.75, 0.2612], ["As", 0.1151, 0.375, 0.2177], ["As", 0.385, 0.125, 0.2177], ["As", 0.1151, 0.875, 0.2177], ["As", 0.385, 0.625, 0.2177], ["As", 0.6151, 0.375, 0.2177], ["As", 0.885, 0.125, 0.2177], ["As", 0.6151, 0.875, 0.2177], ["As", 0.885, 0.625, 0.2177], ["Ga", 0.0, 0.25, 0.1741], ["In", 0.25, 0.0, 0.1741], ["Ga", 0.0, 0.75, 0.1741], ["In", 0.25, 0.5, 0.1741], ["Ga", 0.5, 0.25, 0.1741], ["In", 0.75, 0.0, 0.1741], ["Ga", 0.5, 0.75, 0.1741], ["In", 0.75, 0.5, 0.1741], ["As", 0.1151, 0.125, 0.1306], ["As", 0.385, 0.375, 0.1306], ["As", 0.1151, 0.625, 0.1306], ["As", 0.385, 0.875, 0.1306], ["As", 0.6151, 0.125, 0.1306], ["As", 0.885, 0.375, 0.1306], ["As", 0.6151, 0.625, 0.1306], ["As", 0.885, 0.875, 0.1306], ["Ga", 0.0021, 0.9951, 0.0853], ["In", 0.2571, 0.2415, 0.0906], ["Ga", 0.992, 0.5088, 0.0921], ["In", 0.2437, 0.7597, 0.0872], ["Ga", 0.5073, 0.9926, 0.0863], ["In", 0.7498, 0.2487, 0.0867], ["Ga", 0.5056, 0.4994, 0.0892], ["In", 0.7544, 0.7472, 0.0836], ["As", 0.1114, 0.3764, 0.0581], ["As", 0.3759, 0.1089, 0.0473], ["As", 0.1198, 0.8801, 0.0367], ["As", 0.395, 0.6361, 0.0515], ["As", 0.6179, 0.3793, 0.0434], ["As", 0.8951, 0.1286, 0.0419], ["As", 0.6238, 0.874, 0.0367], ["As", 0.9074, 0.6253, 0.0415], ["Ga", 0.028, 0.2596, 0.0082], ["In", 0.2569, 0.0039, 0.9904], ["Ga", 0.0639, 0.7149, 0.9952], ["In", 0.2453, 0.5041, 0.0226], ["Ga", 0.4989, 0.2324, 0.0115], ["In", 0.7494, 0.0281, 0.9964], ["Ga", 0.4634, 0.7765, 0.0001], ["In", 0.7961, 0.4703, 0.0044], ["O", 0.5458, 0.0545, 0.821], ["O", 0.7289, 0.5741, 0.7282], ["O", 0.111, 0.6182, 0.5867], ["O", 0.9396, 0.3715, 0.9787], ["O", 0.8457, 0.3805, 0.5371], ["O", 0.6087, 0.0156, 0.7063], ["O", 0.0049, 0.6314, 0.656], ["O", 0.3417, 0.199, 0.5952], ["O", 0.1588, 0.1944, 0.9895], ["O", 0.8944, 0.6442, 0.5579], ["O", 0.5248, 0.6128, 0.6318], ["Hf", 0.8055, 0.1973, 0.8941], ["Hf", 0.4998, 0.8957, 0.7224], ["O", 0.1156, 0.7239, 0.7728], ["O", 0.4445, 0.3423, 0.4599], ["Hf", 0.3335, 0.5798, 0.9419], ["Si", 0.9894, 0.6046, 0.7017], ["Hf", 0.4202, 0.2359, 0.7171], ["Si", 0.74, 0.0087, 0.7169], ["Si", 0.0058, 0.2083, 0.5864], ["Si", 0.7857, 0.4583, 0.7111], ["O", 0.8351, 0.0534, 0.6852], ["Hf", 0.1629, 0.583, 0.6399], ["Si", 0.5694, 0.186, 0.8074], ["O", 0.1374, 0.5856, 0.4528], ["Si", 0.8063, 0.9147, 0.5931], ["O", 0.3073, 0.6644, 0.6482], ["Hf", 0.573, 0.1494, 0.9323], ["O", 0.8792, 0.9441, 0.5544], ["Si", 0.9743, 0.6698, 0.9102], ["Hf", 0.0199, 0.8493, 0.7575], ["O", 0.602, 0.8019, 0.7555], ["O", 0.8775, 0.1126, 0.8519], ["O", 0.2823, 0.6883, 0.9036], ["O", 0.9759, 0.5341, 0.9214], ["O", 0.3282, 0.3489, 0.7477], ["O", 0.6125, 0.443, 0.8064], ["Hf", 0.7563, 0.7266, 0.7507], ["O", 0.6118, 0.1386, 0.9909], ["O", 0.0762, 0.7059, 0.8802], ["Si", 0.9816, 0.0034, 0.5312], ["O", 0.1648, 0.9849, 0.7554], ["O", 0.2874, 0.2153, 0.6818], ["O", 0.375, 0.8911, 0.7679], ["O", 0.7816, 0.87, 0.7069], ["O", 0.2186, 0.8647, 0.4865], ["O", 0.1833, 0.3828, 0.4875], ["Si", 0.1992, 0.7652, 0.8771], ["O", 0.6498, 0.3297, 0.495], ["O", 0.4699, 0.7874, 0.681], ["O", 0.4426, 0.7986, 0.6059], ["O", 0.2651, 0.8132, 0.5612], ["O", 0.9915, 0.1353, 0.5447], ["Hf", 0.6012, 0.5887, 0.924], ["O", 0.4644, 0.5332, 0.56], ["O", 0.3226, 0.6594, 0.7589], ["O", 0.1745, 0.5004, 0.7785], ["O", 0.5824, 0.1532, 0.4536], ["O", 0.6746, 0.2228, 0.6342], ["Si", 0.7505, 0.1634, 0.6007], ["O", 0.758, 0.0925, 0.937], ["O", 0.7393, 0.9068, 0.8483], ["O", 0.3612, 0.0403, 0.8642], ["O", 0.9222, 0.4853, 0.7075], ["O", 0.1972, 0.4234, 0.6382], ["O", 0.4348, 0.2283, 0.9595], ["O", 0.0047, 0.9038, 0.7013], ["O", 0.369, 0.8747, 0.978], ["O", 0.2963, 0.1069, 0.7905], ["Hf", 0.3867, 0.109, 0.5505], ["O", 0.703, 0.2106, 0.8163], ["Si", 0.4342, 0.7124, 0.6427], ["Hf", 0.3183, 0.2226, 0.839], ["O", 0.7365, 0.6453, 0.8082], ["Si", 0.988, 0.4007, 0.9324], ["Hf", 0.9943, 0.3299, 0.5086], ["O", 0.8815, 0.2006, 0.607], ["O", 0.2476, 0.0799, 0.9321], ["O", 0.7791, 0.3503, 0.7409], ["O", 0.5094, 0.5701, 0.4822], ["O", 0.1881, 0.0514, 0.4419], ["O", 0.6677, 0.5429, 0.869], ["Si", 0.7627, 0.6883, 0.5528], ["O", 0.6762, 0.5938, 0.571], ["O", 0.8304, 0.433, 0.8213], ["O", 0.2939, 0.5771, 0.5096], ["O", 0.983, 0.7419, 0.9509], ["O", 0.063, 0.2147, 0.469], ["Hf", 0.485, 0.4583, 0.8451], ["O", 0.0526, 0.3231, 0.5663], ["O", 0.9725, 0.2007, 0.7829], ["O", 0.8608, 0.7014, 0.8861], ["Hf", 0.8352, 0.9931, 0.8122], ["O", 0.7406, 0.7991, 0.5816], ["O", 0.7688, 0.0484, 0.7612], ["Si", 0.1789, 0.5177, 0.4933], ["Si", 0.4311, 0.6006, 0.5196], ["O", 0.6332, 0.744, 0.909], ["O", 0.7248, 0.4191, 0.6707], ["O", 0.0955, 0.1659, 0.619], ["Si", 0.8897, 0.9254, 0.6778], ["O", 0.0065, 0.9704, 0.8041], ["Hf", 0.8315, 0.2894, 0.7898], ["Si", 0.6255, 0.3439, 0.6497], ["O", 0.6501, 0.2608, 0.9], ["O", 0.305, 0.2763, 0.8916], ["O", 0.4445, 0.9535, 0.5542], ["O", 0.0967, 0.9441, 0.5476], ["O", 0.1813, 0.2816, 0.8037], ["Hf", 0.3927, 0.7472, 0.8059], ["O", 0.3975, 0.9688, 0.4619], ["O", 0.4885, 0.26, 0.8381], ["O", 0.9276, 0.4161, 0.4579], ["Si", 0.1926, 0.6217, 0.7554], ["O", 0.8412, 0.2224, 0.4901], ["Hf", 0.229, 0.2605, 0.6318], ["Si", 0.5366, 0.2569, 0.4809], ["Si", 0.4919, 0.9815, 0.8573], ["Si", 0.2379, 0.0253, 0.888], ["O", 0.3845, 0.0473, 0.7217], ["Si", 0.0278, 0.6288, 0.5499], ["O", 0.1931, 0.8972, 0.8925], ["O", 0.1307, 0.5942, 0.7119], ["O", 0.2513, 0.7704, 0.8335], ["O", 0.741, 0.7193, 0.5068], ["O", 0.4855, 0.8515, 0.8443], ["O", 0.1911, 0.6268, 0.9803], ["O", 0.9677, 0.9842, 0.4846], ["O", 0.7304, 0.026, 0.6034], ["Si", 0.7186, 0.5126, 0.8241], ["O", 0.7128, 0.5245, 0.957], ["O", 0.8612, 0.8336, 0.7829], ["Si", 0.7579, 0.2865, 0.5223], ["O", 0.2638, 0.0775, 0.5131], ["O", 0.5882, 0.4142, 0.6102], ["O", 0.461, 0.6128, 0.8294], ["O", 0.9095, 0.3207, 0.9051], ["O", 0.9288, 0.7004, 0.7292], ["Si", 0.1636, 0.8364, 0.5309], ["Hf", 0.1059, 0.11, 0.7983], ["O", 0.3354, 0.4047, 0.8229], ["Si", 0.2698, 0.9944, 0.475], ["O", 0.4739, 0.651, 0.9634], ["O", 0.1653, 0.1054, 0.8566], ["O", 0.1175, 0.3616, 0.9325], ["O", 0.5284, 0.206, 0.7632], ["O", 0.5231, 0.314, 0.68], ["Si", 0.2512, 0.3894, 0.784], ["Hf", 0.2583, 0.273, 0.9471], ["O", 0.4476, 0.7353, 0.5291], ["O", 0.4552, 0.5018, 0.9046], ["O", 0.4801, 0.2085, 0.5205], ["O", 0.71, 0.2035, 0.5568], ["Hf", 0.7226, 0.7483, 0.861], ["O", 0.0605, 0.5196, 0.5208], ["O", 0.0767, 0.7339, 0.5231], ["Si", 0.5658, 0.5405, 0.5932], ["Si", 0.3023, 0.0064, 0.7576], ["Si", 0.4031, 0.8259, 0.5619], ["O", 0.547, 0.015, 0.8996], ["O", 0.3122, 0.4262, 0.9704], ["O", 0.8853, 0.8892, 0.6322]]}, "structure_after_r2scan": {"lattice_angstrom": [[11.782, 0.0, 0.0], [0.0, 11.782, 0.0], [0.0, 0.0, 33.826]], "sites_fractional": [["Ga", 0.0023, 0.0864, 0.4472], ["In", 0.2155, 0.2547, 0.4478], ["Ga", 0.0006, 0.507, 0.4219], ["In", 0.2167, 0.7358, 0.4268], ["Ga", 0.4794, 0.0342, 0.4266], ["In", 0.7908, 0.2993, 0.4311], ["Ga", 0.4774, 0.4746, 0.4385], ["In", 0.7342, 0.7491, 0.4472], ["As", 0.1202, 0.372, 0.3878], ["As", 0.3604, 0.1541, 0.3869], ["As", 0.0895, 0.8756, 0.3902], ["As", 0.3846, 0.6229, 0.3948], ["As", 0.6172, 0.3828, 0.3929], ["As", 0.8879, 0.1385, 0.3905], ["As", 0.61, 0.8818, 0.3985], ["As", 0.8725, 0.6453, 0.3933], ["Ga", 0.0042, 0.2514, 0.3459], ["In", 0.2428, 0.9943, 0.3505], ["Ga", 0.9997, 0.7497, 0.3458], ["In", 0.2541, 0.5024, 0.3476], ["Ga", 0.5009, 0.2535, 0.3482], ["In", 0.751, 0.9986, 0.3511], ["Ga", 0.5011, 0.7512, 0.3502], ["In", 0.7507, 0.5058, 0.3486], ["As", 0.1151, 0.125, 0.3048], ["As", 0.385, 0.375, 0.3048], ["As", 0.1151, 0.625, 0.3048], ["As", 0.385, 0.875, 0.3048], ["As", 0.6151, 0.125, 0.3048], ["As", 0.885, 0.375, 0.3048], ["As", 0.6151, 0.625, 0.3048], ["As", 0.885, 0.875, 0.3048], ["Ga", 0.0, 0.0, 0.2612], ["In", 0.25, 0.25, 0.2612], ["Ga", 0.0, 0.5, 0.2612], ["In", 0.25, 0.75, 0.2612], ["Ga", 0.5, 0.0, 0.2612], ["In", 0.75, 0.25, 0.2612], ["Ga", 0.5, 0.5, 0.2612], ["In", 0.75, 0.75, 0.2612], ["As", 0.1151, 0.375, 0.2177], ["As", 0.385, 0.125, 0.2177], ["As", 0.1151, 0.875, 0.2177], ["As", 0.385, 0.625, 0.2177], ["As", 0.6151, 0.375, 0.2177], ["As", 0.885, 0.125, 0.2177], ["As", 0.6151, 0.875, 0.2177], ["As", 0.885, 0.625, 0.2177], ["Ga", 0.0, 0.25, 0.1741], ["In", 0.25, 0.0, 0.1741], ["Ga", 0.0, 0.75, 0.1741], ["In", 0.25, 0.5, 0.1741], ["Ga", 0.5, 0.25, 0.1741], ["In", 0.75, 0.0, 0.1741], ["Ga", 0.5, 0.75, 0.1741], ["In", 0.75, 0.5, 0.1741], ["As", 0.1151, 0.125, 0.1306], ["As", 0.385, 0.375, 0.1306], ["As", 0.1151, 0.625, 0.1306], ["As", 0.385, 0.875, 0.1306], ["As", 0.6151, 0.125, 0.1306], ["As", 0.885, 0.375, 0.1306], ["As", 0.6151, 0.625, 0.1306], ["As", 0.885, 0.875, 0.1306], ["Ga", 0.0016, 0.9943, 0.0849], ["In", 0.2576, 0.2408, 0.0903], ["Ga", 0.9921, 0.5081, 0.091], ["In", 0.244, 0.7588, 0.0868], ["Ga", 0.5056, 0.9925, 0.0854], ["In", 0.749, 0.2487, 0.0863], ["Ga", 0.5065, 0.4979, 0.0885], ["In", 0.7534, 0.7477, 0.0833], ["As", 0.1096, 0.3724, 0.0572], ["As", 0.3698, 0.1046, 0.0459], ["As", 0.1158, 0.8752, 0.036], ["As", 0.3911, 0.6308, 0.0503], ["As", 0.6135, 0.3742, 0.0416], ["As", 0.8908, 0.1246, 0.0412], ["As", 0.6175, 0.8683, 0.0358], ["As", 0.903, 0.6228, 0.0402], ["Ga", 0.0232, 0.2559, 0.0078], ["In", 0.2498, 0.999, 0.9885], ["Ga", 0.057, 0.7094, 0.9939], ["In", 0.2418, 0.4987, 0.0201], ["Ga", 0.493, 0.2263, 0.0092], ["In", 0.7419, 0.0224, 0.996], ["Ga", 0.4543, 0.7693, 0.9985], ["In", 0.7877, 0.4694, 0.0025], ["O", 0.5227, 0.0459, 0.8159], ["O", 0.6996, 0.5683, 0.7237], ["O", 0.0878, 0.6233, 0.5841], ["O", 0.9322, 0.3672, 0.9786], ["O", 0.821, 0.3818, 0.534], ["O", 0.5788, 0.0116, 0.702], ["O", 0.9808, 0.6437, 0.6536], ["O", 0.2849, 0.1988, 0.5881], ["O", 0.1508, 0.1876, 0.9872], ["O", 0.8701, 0.6458, 0.5568], ["O", 0.5048, 0.6193, 0.6299], ["Hf", 0.7973, 0.1891, 0.8951], ["Hf", 0.469, 0.8946, 0.7191], ["O", 0.0853, 0.7185, 0.7709], ["O", 0.42, 0.3352, 0.4579], ["Hf", 0.3224, 0.575, 0.939], ["Si", 0.9604, 0.6043, 0.698], ["Hf", 0.3818, 0.2311, 0.7127], ["Si", 0.7096, 0.0017, 0.7128], ["Si", 0.9664, 0.2121, 0.5867], ["Si", 0.758, 0.4525, 0.7069], ["O", 0.805, 0.0456, 0.6812], ["Hf", 0.137, 0.5883, 0.6377], ["Si", 0.5398, 0.178, 0.8013], ["O", 0.1241, 0.5867, 0.4504], ["Si", 0.7829, 0.9096, 0.5898], ["O", 0.2838, 0.6667, 0.6425], ["Hf", 0.5621, 0.1363, 0.9301], ["O", 0.8663, 0.9276, 0.5528], ["Si", 0.9641, 0.6624, 0.9095], ["Hf", 0.9886, 0.8435, 0.7559], ["O", 0.568, 0.7942, 0.7519], ["O", 0.8453, 0.1219, 0.8456], ["O", 0.2738, 0.6874, 0.9017], ["O", 0.9613, 0.5274, 0.9213], ["O", 0.2897, 0.3419, 0.744], ["O", 0.5915, 0.4382, 0.8043], ["Hf", 0.7248, 0.7196, 0.7477], ["O", 0.6033, 0.1303, 0.9888], ["O", 0.0661, 0.6918, 0.8789], ["Si", 0.9571, 0.0057, 0.5304], ["O", 0.133, 0.9768, 0.753], ["O", 0.2527, 0.2121, 0.676], ["O", 0.3444, 0.8859, 0.7641], ["O", 0.7494, 0.8622, 0.7029], ["O", 0.1932, 0.8749, 0.4848], ["O", 0.1631, 0.3879, 0.4891], ["Si", 0.1856, 0.7571, 0.8747], ["O", 0.6278, 0.3281, 0.4909], ["O", 0.4402, 0.792, 0.6767], ["O", 0.4216, 0.8028, 0.6011], ["O", 0.2399, 0.8136, 0.5582], ["O", 0.9478, 0.1342, 0.5466], ["Hf", 0.5881, 0.5804, 0.9217], ["O", 0.4366, 0.5426, 0.5596], ["O", 0.2925, 0.6533, 0.7554], ["O", 0.1436, 0.4954, 0.7769], ["O", 0.5449, 0.1371, 0.4606], ["O", 0.6297, 0.2158, 0.628], ["Si", 0.7182, 0.1639, 0.5966], ["O", 0.7477, 0.0776, 0.9354], ["O", 0.7221, 0.8996, 0.8478], ["O", 0.3389, 0.0341, 0.8596], ["O", 0.8913, 0.4853, 0.6988], ["O", 0.1629, 0.4278, 0.6359], ["O", 0.4266, 0.2191, 0.9568], ["O", 0.9729, 0.8974, 0.6998], ["O", 0.3664, 0.8732, 0.9763], ["O", 0.265, 0.1011, 0.7869], ["Hf", 0.3572, 0.1188, 0.5463], ["O", 0.6729, 0.2048, 0.8059], ["Si", 0.4099, 0.7169, 0.6381], ["Hf", 0.2925, 0.2166, 0.8362], ["O", 0.7167, 0.6391, 0.8048], ["Si", 0.9794, 0.3951, 0.9325], ["Hf", 0.9735, 0.3374, 0.5077], ["O", 0.8412, 0.2172, 0.6064], ["O", 0.2341, 0.0718, 0.9292], ["O", 0.7621, 0.3495, 0.7385], ["O", 0.4851, 0.564, 0.4821], ["O", 0.158, 0.0541, 0.4363], ["O", 0.6549, 0.5405, 0.8665], ["Si", 0.7375, 0.6855, 0.5508], ["O", 0.6528, 0.5898, 0.569], ["O", 0.8101, 0.4269, 0.819], ["O", 0.2705, 0.586, 0.5086], ["O", 0.9759, 0.7366, 0.9495], ["O", 0.048, 0.2169, 0.4726], ["Hf", 0.4606, 0.4504, 0.8414], ["O", 0.026, 0.3212, 0.5662], ["O", 0.9489, 0.193, 0.7773], ["O", 0.8519, 0.6959, 0.8848], ["Hf", 0.8038, 0.9898, 0.8092], ["O", 0.7106, 0.7986, 0.5778], ["O", 0.7396, 0.0372, 0.7571], ["Si", 0.1581, 0.5233, 0.4924], ["Si", 0.4076, 0.6056, 0.5182], ["O", 0.6215, 0.7355, 0.9068], ["O", 0.6927, 0.4048, 0.6684], ["O", 0.0493, 0.1662, 0.6208], ["Si", 0.86, 0.9174, 0.6751], ["O", 0.9744, 0.966, 0.8025], ["Hf", 0.8096, 0.2832, 0.7873], ["Si", 0.5899, 0.3379, 0.6463], ["O", 0.6415, 0.2471, 0.8978], ["O", 0.2877, 0.27, 0.8889], ["O", 0.4089, 0.9604, 0.5482], ["O", 0.0828, 0.9624, 0.5443], ["O", 0.1516, 0.2763, 0.803], ["Hf", 0.3715, 0.7396, 0.8013], ["O", 0.3631, 0.9473, 0.4483], ["O", 0.464, 0.252, 0.8334], ["O", 0.9139, 0.4193, 0.4552], ["Si", 0.1621, 0.6161, 0.7535], ["O", 0.8223, 0.2257, 0.4862], ["Hf", 0.1842, 0.2629, 0.6284], ["Si", 0.5112, 0.2544, 0.4824], ["Si", 0.4691, 0.9753, 0.853], ["Si", 0.2185, 0.0183, 0.8852], ["O", 0.3484, 0.0424, 0.7173], ["Si", 0.0033, 0.6377, 0.548], ["O", 0.1747, 0.8897, 0.8891], ["O", 0.1003, 0.5893, 0.7097], ["O", 0.2321, 0.7589, 0.8303], ["O", 0.7179, 0.7107, 0.5043], ["O", 0.4607, 0.8454, 0.8399], ["O", 0.1841, 0.6218, 0.9783], ["O", 0.9425, 0.9902, 0.4836], ["O", 0.7114, 0.0251, 0.598], ["Si", 0.6987, 0.5068, 0.8215], ["O", 0.6999, 0.515, 0.9545], ["O", 0.8283, 0.8298, 0.7797], ["Si", 0.7358, 0.2861, 0.5184], ["O", 0.2646, 0.1011, 0.4976], ["O", 0.5561, 0.4153, 0.6081], ["O", 0.4377, 0.603, 0.8241], ["O", 0.9031, 0.3115, 0.9055], ["O", 0.8983, 0.6944, 0.7273], ["Si", 0.1393, 0.8465, 0.5287], ["Hf", 0.0776, 0.1034, 0.7961], ["O", 0.3107, 0.3974, 0.8189], ["Si", 0.2471, 0.9947, 0.4667], ["O", 0.4621, 0.6444, 0.9609], ["O", 0.1421, 0.0978, 0.8547], ["O", 0.1099, 0.3596, 0.9319], ["O", 0.4891, 0.1965, 0.7582], ["O", 0.4863, 0.3097, 0.6761], ["Si", 0.2195, 0.3833, 0.7819], ["Hf", 0.2499, 0.2667, 0.9452], ["O", 0.4251, 0.7419, 0.5246], ["O", 0.4407, 0.4966, 0.9008], ["O", 0.4577, 0.2303, 0.5253], ["O", 0.6867, 0.1999, 0.5514], ["Hf", 0.7129, 0.739, 0.8596], ["O", 0.0366, 0.53, 0.5181], ["O", 0.0465, 0.7478, 0.5224], ["Si", 0.5406, 0.5429, 0.5917], ["Si", 0.2702, 0.0002, 0.7542], ["Si", 0.3774, 0.8304, 0.5576], ["O", 0.5266, 0.0094, 0.8949], ["O", 0.3062, 0.4198, 0.968], ["O", 0.8568, 0.8809, 0.6296]]}, "definitions": "The barrier for holes is the channel's valence edge less the insulator's, and that for electrons is the insulator's conduction edge less the channel's. By our own rule, the glass's valence edge passes over one filled level for every 20 anions, which in oxides usually puts it 0.2 to 0.7 eV under the highest, and with nitrogen can put it further. Its conduction edge passes over up to as many empty levels that are spread over fewer than ten atoms.", "run_times": ["r²SCAN and HSE06 on the channel's crystal in our DFT code (8 atoms): 279 s on 16 vCPUs (AMD EPYC).", "melt, quench and vibrations of the glass with PET-MAD, 6 runs (105 atoms): 2,410 to 2,754 s each on 4 vCPUs (AMD EPYC).", "r²SCAN relaxation of the glass in our DFT code, 6 runs (105 atoms): 123 to 707 s each on 16 vCPUs (AMD EPYC, Intel Xeon).", "levels of the glass in our DFT code, once with HSE06 and twice with dielectric-dependent PBE0, 6 runs (105 atoms): 325 to 522 s each on 16 vCPUs (AMD EPYC).", "melt and quench of the insulator on the channel with PET-MAD, 10 runs (250 atoms): 879 to 1,473 s each on 16 vCPUs (AMD EPYC, Intel Xeon).", "r²SCAN relaxation of the stack in our DFT code, 10 runs (250 atoms): 295 to 1,118 s each on 16 vCPUs (AMD EPYC, Intel Xeon)."]}